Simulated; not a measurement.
{"formula": "YNbO4", "space_group": "C2/c", "property": "Seebeck coefficient against doping and temperature", "of": {"carriers": "electrons"}, "method": {"name": "Boltzmann equation at a constant relaxation time, on HSE06's bands with spin–orbit coupling, as our own script fitted them to its levels and r²SCAN's", "program": "The DFT code and BoltzTraP2 26.3.1", "known_error": "In our only tests with gaps over 1 eV in r²SCAN, on three oxides and TiCoSb, whose gaps reach 2.2 eV, it fell short of all 14 measured coefficients, typically by a third."}, "notes": ["BoltzTraP2 interpolated the bands from 307 k-points that symmetry leaves distinct, and misses further points near the edges by about 2 meV.", "Each mass is that of one parabolic band with as many electrons and the same conductivity or Seebeck coefficient.", "The values without an axis are for grains of all orientations side by side. In so low a symmetry the axes are the conductivity's principal ones, which are found anew at each doping and temperature.", "While one sign of carrier conducts, the coefficient depends on how the relaxation time changes with energy, and not on its length. The second set of values has scattering in proportion to the density of states, which in doped crystals missed measurements by more, nearly always falling short, and sometimes had the wrong sign.", "Doping only moves the Fermi level in the static crystal's bands, which is crude at 10²¹ per cm³. Phonon drag and polarons are left out, and whether the crystal can be so doped or so heated isn't calculated.", "The remaining notes are on the crystal's structure and ground state.", "In a wide-gap oxide of Ti, V, Nb, Ta, Mo or W, the gap in r²SCAN is typically 0 to 15% below the measured edge of absorption, by our tests."], "caution": "Some of these results are doubtful; see the notes after them.", "values": {"net_doping_per_cm3": [1e+18, 1e+19, 1e+20, 1e+21], "seebeck_coefficient_microvolt_per_K": {"300 K": [-662, -464, -269, -108], "600 K": [-755, -557, -360, -174], "900 K": [-800, -602, -404, -210]}, "seebeck_coefficient_with_scattering_by_density_of_states_microvolt_per_K": {"300 K": [-604, -406, -213, -57], "600 K": [-693, -495, -299, -117], "900 K": [-745, -547, -349, -158]}, "seebeck_coefficient_by_axis_microvolt_per_K": {"best conducting": {"300 K": [-660, -462, -268, -110], "600 K": [-758, -560, -363, -178], "900 K": [-804, -605, -407, -213]}, "second": {"300 K": [-668, -470, -276, -113], "600 K": [-761, -562, -365, -178], "900 K": [-804, -605, -407, -212]}, "third": {"300 K": [-655, -457, -262, -91], "600 K": [-734, -536, -338, -148], "900 K": [-780, -582, -384, -191]}}, "conductivity_over_relaxation_time_1e18_per_ohm_m_s": {"300 K": [0.017, 0.17, 1.6, 14], "600 K": [0.013, 0.13, 1.3, 12], "900 K": [0.011, 0.11, 1.1, 9.8]}, "conductivity_over_relaxation_time_by_axis_1e18_per_ohm_m_s": {"best conducting": {"300 K": [0.026, 0.26, 2.5, 22], "600 K": [0.021, 0.21, 2.1, 19], "900 K": [0.017, 0.17, 1.7, 16]}, "second": {"300 K": [0.015, 0.15, 1.5, 14], "600 K": [0.013, 0.13, 1.3, 12], "900 K": [0.011, 0.11, 1.1, 9.8]}, "third": {"300 K": [0.0089, 0.088, 0.87, 7.1], "600 K": [0.0064, 0.064, 0.63, 5.3], "900 K": [0.0046, 0.046, 0.45, 4.0]}}, "fermi_level_above_the_conduction_band_bottom_eV": {"300 K": [-0.14, -0.08, -0.01, 0.08], "600 K": [-0.33, -0.21, -0.09, 0.05], "900 K": [-0.56, -0.38, -0.2, 0.0]}, "conductivity_mass_in_electron_masses": {"300 K": [1.7, 1.7, 1.7, 2.0], "600 K": [2.1, 2.1, 2.1, 2.3], "900 K": [2.6, 2.6, 2.7, 2.9]}, "seebeck_mass_in_electron_masses": {"300 K": [3.7, 3.7, 3.7, 3.9], "600 K": [3.8, 3.8, 3.8, 3.8], "900 K": [3.6, 3.6, 3.6, 3.5]}, "highest_power_factor_over_relaxation_time_1e10_W_per_m_K2_s": {"300 K": 17, "600 K": 37, "900 K": 43}, "doping_at_that_power_factor_per_cm3": {"300 K": 6e+20, "600 K": 1e+21, "900 K": 1e+21}, "seebeck_coefficient_at_that_power_factor_microvolt_per_K": {"300 K": -136, "600 K": -174, "900 K": -210}, "gap_of_these_bands_eV": 5.24}, "structure": {"cell": {"a": 7.084, "b": 10.985, "c": 5.093, "beta": 131.81}, "sites": [["Y", "4e", 0, 0.1285, 0.25], ["Nb", "4e", 0, 0.6081, 0.25], ["O", "8f", 0.1604, 0.2896, 0.6617], ["O", "8f", 0.2469, 0.4675, 0.2017]], "relaxed_in": "r²SCAN", "starting_structure": "a measured one from the Crystallography Open Database"}, "ground_state": {"method": "r²SCAN", "program": "dft", "energy_above_hull_meV_per_atom": 0, "magnetic_order": "none"}, "notes_on_the_results": {"notes": ["The bands are r²SCAN's, corrected by a fit to HSE06's own levels at 45 k-points. Near the edges the fit misses a point that is left out of it by about 4 meV, on average.", "The bands have a gap of 5.24 eV, against a gap of 4.15 eV in r²SCAN with spin–orbit coupling.", "Within 0.3 eV of their bottom, the conduction bands have minima at a point near k = (0.08, 0.01, 0.39) (2 valleys) and at the zone-boundary point k = (0, 1, 0) (one valley). Here k is in the reciprocal axes of the conventional cell. Valleys with a barrier of under 15 meV between them count as one.", "The highest power factor is sought among the dopings of 10¹⁷ to 10²¹ per cm³ that give the coefficient the carriers' own sign, and leave the Fermi level within 0.5 eV of the gap. At 600 and 900 K it is still rising at one of those limits."]}, "run_times": {"this_property": ["r²SCAN+SOC single point with band energies, 6 runs (12 atoms, 75 k-points): from 10 s (bands at 14 k-points) to 36 s (bands at 126 k-points) on 16 vCPUs, summing to 2.5 min.", "Gaussian-process model of a hybrid's correction to the bands, 3 runs: 2 s each on 4 vCPUs (Intel Xeon), summing to 6 s.", "HSE06+SOC single point with band energies, 2 runs (12 atoms, 36 k-points, light settings): 3.0 min (bands at 13 k-points) and 4.0 min (bands at 18 k-points) on 16 vCPUs (AMD EPYC).", "BoltzTraP2, band interpolation and Boltzmann transport (12 atoms, 11 bands, 307 irreducible k-points): 8 s on 4 vCPUs (Intel Xeon).", "BoltzTraP2, band interpolation and search for valleys (12 atoms, 11 bands, 307 irreducible k-points): 4 s on 4 vCPUs (Intel Xeon).", "Together these used 2.5 vCPU-hours."]}}